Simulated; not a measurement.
{"formula": "Pt9SnSb2", "space_group": "P2/m", "property": "optical response and colour of a metal", "method": {"name": "r²SCAN", "program": "dft", "known_error": "In our tests on 21 metals, its reflectance near 633 nm missed the measured one by 4 percentage points in the median, but by 19 to 28 in copper, TiN and AuAl₂, and in an earlier test by 38 in VN."}, "notes": ["The spectrum is that of independent particles, without local fields or spin–orbit coupling. The free electrons' damping isn't calculated, but taken as 0.1 eV. The transitions between bands are smeared by 0.1 eV, and their lifetimes, which would smooth peaks and dips, are left out.", "A reflectance is a flat surface's at normal incidence, and the colour is that of its mirror reflection in daylight. They and ε are means over polarisations. The film is free-standing and has that mean ε, and the sunlight is AM1.5G. The sphere is far smaller than the wavelength, and a value for a range is a mean over photon energy.", "The lowest plasmon is taken as the first energy at which ε₁ rises through zero with an ε₂ under 2, or under 5 if that zero is sharp. The strongest peak of energy loss can lie far higher. Over 8 eV ε₁ often grazes zero, so the plasmon can be many eV wide, and another zero could have counted. Its energy hasn't been tested against measurement."], "caution": "The crystal's structure or ground state is in some doubt; see the notes after the results.", "values": {"unscreened_plasma_energy_of_free_electrons_eV": 2.67, "least_unscreened_plasma_energy_over_polarisations_eV": 1.94, "polarisation_of_plasmon_and_onset": "in the direction in which the crystal conducts best", "lowest_plasmon_eV": 22.06, "interband_onset_eV": null, "reflectance_percent": {"450 nm": 58, "550 nm": 60, "633 nm": 58, "650 nm": 57}, "permittivity_at_633_nm": {"ε1": 19, "ε2": 35}, "interband_ε2": {"0.5 eV": 49, "0.75 eV": 35, "1 eV": 23, "1.25 eV": 19, "1.5 eV": 21, "2 eV": 36, "3 eV": 20, "5 eV": 8.8}, "colour_CIELAB": {"L*": 82, "a*": -2, "b*": 2, "C*": 3}, "sunlight_absorbed_by_an_opaque_piece_percent": 44, "daylight_through_a_10_nm_film_percent": 11, "width_of_hyperbolic_range_eV": 0.0, "absorption_of_a_small_sphere_in_water_um2_per_um3": {"400 to 700 nm": 9.1, "700 to 1350 nm": 3.3}, "mean_interband_ε2_from_800_to_2500_nm": 27}, "structure": {"cell": {"a": 4.082, "b": 3.906, "c": 12.618, "beta": 94.13}, "sites": [["Pt", "1a", 0, 0, 0], ["Pt", "1e", 0.5, 0.5, 0], ["Pt", "1f", 0, 0.5, 0.5], ["Pt", "2m", 0.0374, 0, 0.6583], ["Pt", "2n", 0.0764, 0.5, 0.821], ["Pt", "2n", 0.4537, 0.5, 0.3361], ["Sn", "1g", 0.5, 0, 0.5], ["Sb", "2m", 0.4518, 0, 0.166]], "relaxed_in": "r²SCAN", "starting_structure": "a calculated one from the Alexandria database"}, "ground_state": {"method": "r²SCAN", "program": "dft", "energy_above_hull_meV_per_atom": 106, "magnetic_order": "none"}, "notes_on_the_results": {"notes": ["The free electrons' plasma energy is 2.67 eV (3.1 along b, 2.8 along a and 1.9 perpendicular to the ab plane). The plasmon is given for light polarised in the direction in which the crystal conducts best. That polarisation's ε₁ first rises through zero at 0.60 eV, but with an ε₂ of 43 that is too damped to count as a plasmon. The lowest zero that is sharp, or has little loss, is the plasmon at 22.06 eV.", "Up to 8 eV, the mean ε₂ of the transitions between bands has a local peak of 37 at 2.1 eV. For light polarised in the direction in which the crystal conducts best, the ε₂ of the transitions between bands is already over 1 at 0.3 eV, the lowest energy that is looked at, so no onset is given. A clear window, in which it stays under 1 just above the plasmon, is looked for only where the plasmon lies under 5 eV.", "At 633 nm, depending on the polarisation, the reflectance runs from 55 to 60%, a contrast of 4 points by the unrounded values.", "The absorption of a small sphere of it in water has no strong, clear peak between 0.5 and 5 eV, but rises to 55 μm² per μm³ by 5 eV. The sphere's plasmon needs ε₁ near −3.5 and a small ε₂.", "From 4.89 eV to 6.11 eV, ε₁ is negative for one polarisation and positive for another, and that is the widest of several such stretches. But to count as hyperbolic it has to be larger in size than ε₂ in both, and no such range is 0.05 eV wide. Within that stretch it comes nearest at 5.20 eV, where ε is −0.93 + 8.3i along b and 0.45 + 8.9i along c.", "The remaining notes are on the crystal's structure and ground state.", "Started from a learned potential's guess instead, DFT relaxes the crystal into another form, with space group P2/m and 16.86 Å³ per atom, which is 15 meV per atom lower, and which the energy above the hull doesn't count."]}, "run_times": {"this_property": ["r²SCAN single point with independent-particle optics (12 atoms, 324 k-points, 162-point k-mesh for the optics, 211 bands, k·p interpolation between the k-points): 68 s on 16 vCPUs (Intel Xeon)."]}}